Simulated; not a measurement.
{"formula": "CaPt2Al2", "space_group": "I4/mmm", "property": "surface energy and work function", "of": {"face": "(0 0 1)", "terminations": ["Ca, with Pt at 1.36 Å beneath it as cut", "Pt, with 2 Al at 1.46 Å beneath it as cut"]}, "method": {"name": "r²SCAN on a slab", "program": "dft", "known_error": "In our r²SCAN tests, work functions were 0.2 eV too low on average and up to 0.7 (37 faces of 16 crystals), and five elements' mean surface energies within 21% of measurement; compounds' are untested."}, "notes": ["The surface stress is rough: in our test on one face of a metal, it went from 0.8 to 1.9 N/m with the mesh and the thickness.", "The cut breaks 24.1 Ca–Al (3.48 Å), 24.1 Ca–Pt (3.19 Å) and 6.0 Pt–Pt (2.72 Å) bonds per nm², for the two new faces together.", "The slab's two sides differ, so its energy and stress are their means, and any pair of numbers is in the order of the terminations.", "The slab is bare and stoichiometric. A learned potential (PET-OMat) chose its cut and starting positions, from which r²SCAN relaxed it, with its middle held. A reconstruction may have been missed, and no other thickness was tried.", "The values leave out spin–orbit coupling."], "values": {"mean_surface_energy_J_per_m2": 1.28, "work_function_eV": [2.43, 4.34], "mean_tensile_surface_stress_averaged_over_directions_N_per_m": 0.4, "outer_atoms_move_out_from_slab_middle_A": [{"Ca": -0.25}, {"Pt": -0.05}]}, "structure": {"cell": {"a": 4.073, "c": 11.281}, "sites": [["Ca", "2a", 0, 0, 0], ["Pt", "4e", 0, 0, 0.3794], ["Al", "4d", 0, 0.5, 0.25]], "relaxed_in": "r²SCAN", "starting_structure": "a calculated one from the Open Quantum Materials Database", "slab": {"atoms": 15, "thickness_A": 16.9, "surface_cell": {"a": 4.07, "b": 4.07, "gamma": 90.0}}}, "ground_state": {"method": "r²SCAN", "program": "dft", "energy_above_hull_meV_per_atom": 0, "magnetic_order": "none"}, "notes_on_the_results": {"notes": ["Another cut of this face gives 1.33 J/m²."]}, "run_times": {"this_property": ["The learned potential PET-OMat, first guess at the structure, which DFT may not use (5 atoms): 8 s on 4 vCPUs (AMD EPYC).", "The learned potential PET-OMat, screening and relaxations of candidate slabs, 3 runs (at most 112 atoms): from 35 s (1 face) to 2.3 min (13 faces) on 16 vCPUs (AMD EPYC), summing to 3.5 min.", "r²SCAN relaxation in a fixed cell, 5 runs (cell with vacuum): from 10 s (15 atoms, 81 k-points, 4 steps) to 2.5 min (40 atoms, 36 k-points, 5 steps) on 16 vCPUs, summing to 5.0 min.", "r²SCAN single point, 6 runs: from 29 s (10 atoms, 1,200 k-points) to 83 s (30 atoms, 98 k-points, cell with vacuum) on 16 vCPUs, summing to 5.4 min.", "r²SCAN single point, 4 runs: from 48 s to 80 s (both of those: 5 atoms, 2,352 k-points) on 4 vCPUs (Intel Xeon), summing to 4.4 min.", "Together these used 4.0 vCPU-hours.", "These runs were for 5 cuts of its faces together."]}}